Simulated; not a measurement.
{"formula": "In2CrF8", "space_group": "C2/m", "property": "infrared spectrum", "method": {"name": "r²SCAN+U (U = 1 eV on Cr), from the harmonic vibrations at Γ and the Born charges, with those charges from Berry phases, and with the electronic permittivity in HSE06", "program": "dft", "known_error": "In our tests of r²SCAN on 200 measured infrared and Raman lines of 41 crystals, half of the frequencies were within 1.6% and nine in ten within 7%, soft ones worst, but no intensity was compared with a measurement; none of those tests was on a magnet."}, "notes": ["In our tests HSE06's electronic permittivity was 5% below the measured one in MnO, and 7 to 25% below PBEsol+U's in four oxides.", "By symmetry, the optical modes are 9Ag + 6Bg, seen in Raman spectra alone; and 6Au + 9Bu, seen in infrared spectra alone.", "Only a few kinds of bond are examined in naming a mode's motion, so it may also stretch others.", "The lines are at their harmonic, transverse frequencies. Stability away from Γ wasn't calculated. Intensities are areas, averaged over directions and for a mole of the formula as it's written. A relative one has the largest as 100, and is null where symmetry forbids the line. Brackets give the direction of the field that is absorbed. Only the main shares of the kinetic energy are given.", "The remaining notes are on the crystal's structure and ground state.", "In our tests on five chlorides and bromides, the gap in r²SCAN with a U was up to 1.5 eV too narrow. We have tested no fluoride, whose gap may be several eV too narrow.", "r²SCAN+U can choose the wrong magnetic order, or give one to a crystal that really has none."], "caution": "Some of these results are doubtful; see the notes after them.", "values": {"infrared_active_lines": 15, "strongest_line_cm-1": 589, "its_intensity_km_per_mol": 553, "total_intensity_km_per_mol": 2646, "highest_polar_longitudinal_frequency_cm-1": 675, "lines": [{"frequency_cm-1": 69, "symmetry": "Ag", "relative_intensity": null, "raman_active": true, "kinetic_energy": "F 96%"}, {"frequency_cm-1": 80, "symmetry": "Bg", "relative_intensity": null, "raman_active": true, "kinetic_energy": "F 99%"}, {"frequency_cm-1": 85, "symmetry": "Au (∥ b)", "relative_intensity": 0, "raman_active": false, "kinetic_energy": "F 84%"}, {"frequency_cm-1": 114, "symmetry": "Bg", "relative_intensity": null, "raman_active": true, "kinetic_energy": "F 98%"}, {"frequency_cm-1": 123, "symmetry": "Ag", "relative_intensity": null, "raman_active": true, "kinetic_energy": "In 90%"}, {"frequency_cm-1": 151, "symmetry": "Au (∥ b)", "relative_intensity": 35, "raman_active": false, "kinetic_energy": "Cr 55%, F 45%"}, {"frequency_cm-1": 159, "symmetry": "Bu (⊥ b)", "relative_intensity": 15, "raman_active": false, "kinetic_energy": "F 87%"}, {"frequency_cm-1": 172, "symmetry": "Au (∥ b)", "relative_intensity": 16, "raman_active": false, "kinetic_energy": "F 56%, In 27%, Cr 17%"}, {"frequency_cm-1": 190, "symmetry": "Bg", "relative_intensity": null, "raman_active": true, "kinetic_energy": "F 79%, In 21%"}, {"frequency_cm-1": 207, "symmetry": "Ag", "relative_intensity": null, "raman_active": true, "kinetic_energy": "In 56%, F 44%"}, {"frequency_cm-1": 208, "symmetry": "Bu (⊥ b)", "relative_intensity": 30, "raman_active": false, "kinetic_energy": "F 81%, In 18%"}, {"frequency_cm-1": 216, "symmetry": "Ag", "relative_intensity": null, "raman_active": true, "kinetic_energy": "F 67%, In 33%"}, {"frequency_cm-1": 226, "symmetry": "Bg", "relative_intensity": null, "raman_active": true, "kinetic_energy": "In 71%, F 29%"}, {"frequency_cm-1": 231, "symmetry": "Au (∥ b)", "relative_intensity": 0, "raman_active": false, "kinetic_energy": "F 94%"}, {"frequency_cm-1": 241, "symmetry": "Bu (⊥ b)", "relative_intensity": 9, "raman_active": false, "kinetic_energy": "Cr 70%, F 19%"}, {"frequency_cm-1": 276, "symmetry": "Bu (⊥ b)", "relative_intensity": 27, "raman_active": false, "kinetic_energy": "Cr 52%, F 44%"}, {"frequency_cm-1": 288, "symmetry": "Au (∥ b)", "relative_intensity": 10, "raman_active": false, "kinetic_energy": "F 98%"}, {"frequency_cm-1": 296, "symmetry": "Bg", "relative_intensity": null, "raman_active": true, "kinetic_energy": "F 98%", "motion": "stretches In–F"}, {"frequency_cm-1": 306, "symmetry": "Ag", "relative_intensity": null, "raman_active": true, "kinetic_energy": "F 98%", "motion": "stretches In–F"}, {"frequency_cm-1": 306, "symmetry": "Bu (⊥ b)", "relative_intensity": 27, "raman_active": false, "kinetic_energy": "F 63%, Cr 25%", "motion": "stretches Cr–F and In–F"}, {"frequency_cm-1": 336, "symmetry": "Bu (⊥ b)", "relative_intensity": 54, "raman_active": false, "kinetic_energy": "F 74%, In 24%", "motion": "stretches In–F"}, {"frequency_cm-1": 362, "symmetry": "Bg", "relative_intensity": null, "raman_active": true, "kinetic_energy": "F 96%", "motion": "stretches In–F and Cr–F"}, {"frequency_cm-1": 365, "symmetry": "Au (∥ b)", "relative_intensity": 90, "raman_active": false, "kinetic_energy": "F 88%", "motion": "stretches In–F"}, {"frequency_cm-1": 376, "symmetry": "Bu (⊥ b)", "relative_intensity": 25, "raman_active": false, "kinetic_energy": "F 83%", "motion": "stretches In–F"}, {"frequency_cm-1": 411, "symmetry": "Ag", "relative_intensity": null, "raman_active": true, "kinetic_energy": "F 95%", "motion": "stretches In–F"}, {"frequency_cm-1": 428, "symmetry": "Ag", "relative_intensity": null, "raman_active": true, "kinetic_energy": "F 96%", "motion": "stretches In–F"}, {"frequency_cm-1": 455, "symmetry": "Ag", "relative_intensity": null, "raman_active": true, "kinetic_energy": "F 98%", "motion": "stretches In–F and Cr–F"}, {"frequency_cm-1": 474, "symmetry": "Bu (⊥ b)", "relative_intensity": 39, "raman_active": false, "kinetic_energy": "F 95%", "motion": "stretches In–F"}, {"frequency_cm-1": 589, "symmetry": "Bu (⊥ b)", "relative_intensity": 100, "raman_active": false, "kinetic_energy": "F 83%, Cr 16%", "motion": "stretches Cr–F and In–F"}, {"frequency_cm-1": 595, "symmetry": "Ag", "relative_intensity": null, "raman_active": true, "kinetic_energy": "F 96%", "motion": "stretches In–F and Cr–F"}]}, "structure": {"cell": {"a": 8.824, "b": 6.643, "c": 5.141, "beta": 102.92}, "sites": [["In", "4i", 0.3194, 0, 0.5637], ["Cr", "2a", 0, 0, 0], ["F", "4i", 0.1652, 0, 0.8078], ["F", "4i", 0.4383, 0, 0.2517], ["F", "8j", 0.1459, 0.1924, 0.3046]], "relaxed_in": "r²SCAN+U (U = 1 eV on Cr)", "starting_structure": "a calculated one from the Alexandria database"}, "ground_state": {"method": "r²SCAN+U", "program": "dft", "energy_above_hull_meV_per_atom": 61, "magnetic_order": "ferromagnetic", "kind_of_order_is_decided_in_this_method": false}, "notes_on_the_results": {"notes": ["The second strongest line, at 365 cm⁻¹, is 90% as strong as the strongest, so a small error could make them change places.", "The Born charges, as means over directions and each element's atoms, are 3.27 for In, 2.36 for Cr and −1.11 for F. A line's dipole needn't follow from the mean Born charges, since their principal values run from 1.87 to 2.80 for Cr and from −2.06 to −0.63 for F.", "The remaining notes are on the crystal's structure and ground state.", "The magnetic order is undecided, since the lowest states are too close to rank with confidence.", "The gap depends on the order: in r²SCAN+U and on the same k-points, another state, with opposed spins and no net moment, has a gap that is 0.17 eV wider."]}, "run_times": {"this_property": ["r²SCAN+U finite-difference Γ-point phonons with their ground state (11 atoms, 288 k-points, spin-polarised): 7.5 min on 16 vCPUs (Intel Xeon).", "r²SCAN+U single point with Berry-phase polarisation, 21 runs (11 atoms, 392 k-points, spin-polarised): 18 to 60 s each on 16 vCPUs (Intel Xeon), summing to 14 min.", "HSE06 single point (11 atoms, 60 k-points, spin-polarised): 2.3 min on 16 vCPUs (Intel Xeon).", "HSE06 DFPT permittivity and Born charges with their ground state (11 atoms, 60 k-points, further k-points of its own for the field's response, spin-polarised): 9.4 min on 32 vCPUs (Intel Xeon).", "Together these used 11 vCPU-hours."]}}